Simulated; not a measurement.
{"material": "Cu₂As on 4H-SiC(000-1)", "family": "contacts to silicon carbide", "design": {"semiconductor": "4H-SiC", "face": "(000-1)", "contact": "Cu2As"}, "name": "Cu₂As on 4H-SiC(000-1)", "semiconductor": "4H-SiC", "semiconductor_face": "(000-1)", "contact": "Cu2As", "contact_structure": "relaxed from COD 1527863", "contact_space_group": "P4/nmm", "spin": "none, so any magnetic order is left out", "terminating_element": null, "segregated_element": null, "method": "Periodic cells of alternating semiconductor and contact, each with two interfaces and its own orientation of the contact, which takes the strain. The learned potential PET-MAD chose each cell's endings and arrangement. Our DFT code then relaxed all but the semiconductor's middle in r²SCAN (PAW, 480 eV). A barrier joins r²SCAN's Fermi level to the bulk's HSE06 band edges through the electrostatic potential in that middle, with spin–orbit coupling in the valence edge. It is the named face's, and the interface energy is the mean of that face's and the opposite one's. The interface energy is against the bulk semiconductor and the strained contact, whose strain energy is the learned potential's, at the chemical potentials given, which are in the middle of any range that is left free, and against the pure element for any added atoms. That with no reservoir has each cell at the potentials that favour it least, of those that the two crystals allow. A relaxation has settled once its forces are under 0.12 eV/Å and the next step promises under 0.03 eV, or once they are under 0.35 eV/Å and two steps have gained under 0.03 eV.", "check_against_measurements": {"summary": "This method failed its comparison with measurements on such contacts. Against 8 published barriers of cleanly laid or reacted contacts on bare 6H-SiC, it was 0.39 eV off (root mean square), and 0.18 eV too high on average. Seven more, on oxygen-covered 3C-SiC, were 0.71 eV too low. Over all 15, the difference between two contacts was 0.51 eV off, which is worse than the 0.41 eV of predicting none, and had the right sign in only 12 of 23 pairs that differ by 0.2 eV or more. Most compounds, and interface energies, are unchecked. The calculated gaps are 0.11 to 0.14 eV under the measured ones in Hara's thesis (Kyoto University). So these values are this method's, and aren't known to be a real contact's.", "properties": {}}, "notes": ["on this polar face the barrier is rough, as the potential's slope in the semiconductor's middle is followed in a straight line to the face", "arsenic's chemical potential is against its layers as r²SCAN relaxed them, which lie much further apart than in grey arsenic", "every interface is clean and at 0 K; the search lets the outer 3 to 4 Å of each crystal mix, which for a reactive metal can take up most or all of the contact, as that may be only 11 Å thick", "the search is short and can miss the lowest arrangement, and the barriers have no image lowering or band bending", "the k-mesh is shifted to leave out the zone's centre, so states at a band's very edge aren't sampled; a negative barrier means that the Fermi level lies in the band, and its size is rough", "VASP supplied the band edges' small steps from the k-mesh to the true extrema, and the spin–orbit shift", "the search could add or remove outer atoms, so the element that meets the contact needn't be the one that usually ends this face"], "electron_barrier_eV": 1.44, "hole_barrier_eV": 1.7, "hse06_band_gap_eV": 3.14, "interface_energy_J_per_m2": 1.42, "interface_energy_with_no_reservoir_J_per_m2": 1.6, "values_are": "means over the cells", "cells_without_a_result": 0, "barrier_standard_error_eV": 0.19, "barrier_standard_error_is": "from the 0.27 eV by which such a contact's cells usually scatter", "chemical_potentials_against_the_elements_eV": {"Si": -0.36, "C": -0.36, "Cu": 0.01, "As": 0.01}, "cells": [{"contact_face": "(110)", "contact_strains_percent": [4.8, -0.3], "area_angstrom2": 32.8, "formula": "C36As13Cu22Si36", "electron_barrier_eV": 1.52, "hole_barrier_eV": 1.62, "interface_energy_J_per_m2": 1.39, "rough_electron_barrier_at_the_opposite_face_eV": 1.46, "k_mesh": [6, 4, 1], "largest_force_eV_per_angstrom": 0.081, "relaxation_settled": true, "thickest_mixed_layer_angstrom": 0.0, "contact_atoms": 35, "contact_atoms_over_3.6_angstrom_from_the_semiconductors": 27, "structure_from_the_learned_potential": {"lattice_angstrom": [[4.614, 2.664, 0.0], [-3.076, 5.327, 0.0], [1.078, 1.418, 38.557]], "species": ["Cu", "Cu", "As", "As", "Cu", "Cu", "Cu", "Cu", "As", "As", "Si", "Si", "Si", "Si", "C", "C", "C", "C", "Si", "Si", "Si", "Si", "C", "C", "C", "C", "Si", "Si", "Si", "Si", "C", "C", "C", "C", "Si", "Si", "Si", "Si", "C", "C", "C", "C", "Si", "Si", "Si", "Si", "C", "C", "C", "C", "Si", "Si", "Si", "Si", "C", "C", "C", "C", "Si", "Si", "Si", "Si", "C", "C", "C", "C", "Si", "Si", "Si", "Si", "C", "C", "C", "C", "Si", "Si", "Si", "Si", "C", "C", "C", "C", "As", "As", "As", "Cu", "Cu", "Cu", "Cu", "As", "As", "Cu", "Cu", "Cu", "Cu", "As", "As", "Cu", "Cu", "Cu", "Cu", "As", "As", "Cu", "Cu", "Cu", "Cu"], "cartesian_positions_angstrom": [[-2.056, 3.662, -15.312], [2.137, 1.74, -15.327], [0.31, 4.908, -15.341], [-0.219, 0.5, -15.347], [0.044, 2.696, -13.98], [2.347, 4.037, -13.978], [0.136, 5.186, -12.807], [-0.057, 0.212, -12.808], [1.998, 2.032, -12.658], [-1.862, 3.395, -12.651], [-0.005, 0.026, -10.43], [0.019, 5.313, -10.429], [-1.563, 2.712, -10.368], [1.565, 2.621, -10.369], [3.065, 3.586, -9.793], [0.023, 3.528, -9.791], [1.516, 6.246, -9.75], [-1.524, 6.183, -9.75], [3.074, 3.563, -7.876], [0.007, 3.55, -7.875], [1.527, 6.228, -7.864], [-1.534, 6.205, -7.864], [0.002, 1.774, -7.258], [1.535, 4.446, -7.257], [3.069, 1.789, -7.251], [-1.534, 4.433, -7.252], [-0.002, 7.109, -5.351], [0.001, 1.777, -5.355], [1.538, 4.442, -5.354], [-1.535, 4.438, -5.352], [1.537, 6.218, -4.725], [1.538, 0.888, -4.724], [3.076, 3.555, -4.724], [0.001, 3.552, -4.723], [1.538, 6.215, -2.832], [1.538, 0.888, -2.832], [3.076, 3.552, -2.832], [0.0, 3.552, -2.832], [3.076, 5.327, -2.209], [0.0, 5.327, -2.209], [0.0, 0.0, -2.209], [1.538, 2.664, -2.209], [3.076, 5.327, -0.315], [0.0, 5.327, -0.315], [0.0, 0.0, -0.315], [1.538, 2.664, -0.315], [1.538, 6.215, 0.315], [1.538, 0.888, 0.315], [3.076, 3.552, 0.315], [0.0, 3.552, 0.315], [1.538, 6.215, 2.203], [1.538, 0.888, 2.203], [3.076, 3.552, 2.203], [0.0, 3.552, 2.203], [0.0, 7.103, 2.826], [0.0, 1.776, 2.826], [1.538, 4.44, 2.826], [-1.538, 4.44, 2.826], [-0.001, 7.103, 4.724], [0.001, 1.774, 4.721], [1.538, 4.44, 4.724], [-1.54, 4.439, 4.721], [1.536, 6.216, 5.357], [1.538, 0.884, 5.356], [3.078, 3.553, 5.354], [-0.003, 3.551, 5.352], [-0.006, 3.546, 7.238], [-1.541, 6.208, 7.243], [1.539, 6.217, 7.248], [3.081, 3.554, 7.244], [1.539, 2.662, 7.841], [3.069, 5.331, 7.878], [0.003, 5.318, 7.877], [-3.075, 5.324, 7.886], [1.582, 2.679, 9.715], [0.002, 5.31, 9.764], [3.06, 5.288, 9.786], [4.58, 2.684, 9.8], [1.551, 0.893, 10.347], [0.005, 3.521, 10.351], [3.066, 3.552, 10.397], [1.523, 6.216, 10.408], [0.106, 3.101, 12.279], [1.707, 1.218, 12.284], [1.241, 6.262, 12.418], [3.066, 3.637, 12.423], [-2.618, 5.331, 13.834], [1.06, 4.386, 14.022], [-1.396, 3.042, 14.12], [3.087, 3.389, 15.106], [-0.869, 5.017, 15.537], [1.012, 1.901, 15.512], [1.17, 6.455, 15.632], [-1.167, 2.734, 16.684], [1.18, 4.105, 16.759], [0.856, 1.94, 18.055], [1.415, 6.29, 18.095], [3.267, 3.132, 17.985], [-0.997, 5.039, 18.025], [1.131, 4.108, 19.349], [-1.171, 2.762, 19.333], [3.151, 3.28, 20.633], [-0.905, 4.956, 20.61], [0.933, 1.822, 20.643], [1.33, 6.419, 20.654], [-1.182, 2.791, 21.961], [1.116, 4.129, 21.967]]}, "structure_relaxed_in_r2scan": {"lattice_angstrom": [[4.614, 2.664, 0.0], [-3.076, 5.327, 0.0], [1.075, 1.382, 38.557]], "species": ["Cu", "Cu", "As", "As", "Cu", "Cu", "Cu", "Cu", "As", "As", "Si", "Si", "Si", "Si", "C", "C", "C", "C", "Si", "Si", "Si", "Si", "C", "C", "C", "C", "Si", "Si", "Si", "Si", "C", "C", "C", "C", "Si", "Si", "Si", "Si", "C", "C", "C", "C", "Si", "Si", "Si", "Si", "C", "C", "C", "C", "Si", "Si", "Si", "Si", "C", "C", "C", "C", "Si", "Si", "Si", "Si", "C", "C", "C", "C", "Si", "Si", "Si", "Si", "C", "C", "C", "C", "Si", "Si", "Si", "Si", "C", "C", "C", "C", "As", "As", "As", "Cu", "Cu", "Cu", "Cu", "As", "As", "Cu", "Cu", "Cu", "Cu", "As", "As", "Cu", "Cu", "Cu", "Cu", "As", "As", "Cu", "Cu", "Cu", "Cu"], "cartesian_positions_angstrom": [[-2.064, 3.656, -15.307], [2.119, 1.792, -15.36], [0.304, 4.939, -15.342], [-0.198, 0.514, -15.343], [0.062, 2.711, -13.976], [2.373, 4.024, -13.985], [0.159, 5.148, -12.795], [-0.061, 0.213, -12.796], [2.008, 2.036, -12.644], [-1.844, 3.362, -12.639], [-0.008, 0.029, -10.434], [0.022, 5.307, -10.434], [-1.566, 2.709, -10.37], [1.565, 2.616, -10.375], [3.062, 3.58, -9.784], [0.019, 3.524, -9.785], [1.513, 6.246, -9.751], [-1.524, 6.178, -9.752], [3.071, 3.563, -7.88], [0.008, 3.543, -7.881], [1.52, 6.226, -7.873], [-1.537, 6.196, -7.873], [0.001, 1.768, -7.25], [1.531, 4.445, -7.249], [3.063, 1.785, -7.247], [-1.538, 4.425, -7.249], [-0.006, 7.106, -5.354], [-0.002, 1.773, -5.355], [1.534, 4.44, -5.354], [-1.538, 4.433, -5.356], [1.534, 6.216, -4.722], [1.536, 0.884, -4.722], [3.074, 3.553, -4.72], [-0.001, 3.549, -4.72], [1.538, 6.215, -2.832], [1.538, 0.888, -2.832], [3.076, 3.552, -2.832], [0.0, 3.552, -2.832], [3.076, 5.327, -2.209], [0.0, 5.327, -2.209], [0.0, 0.0, -2.209], [1.538, 2.664, -2.209], [3.076, 5.327, -0.315], [0.0, 5.327, -0.315], [0.0, 0.0, -0.315], [1.538, 2.664, -0.315], [1.538, 6.215, 0.315], [1.538, 0.888, 0.315], [3.076, 3.552, 0.315], [0.0, 3.552, 0.315], [1.538, 6.215, 2.203], [1.538, 0.888, 2.203], [3.076, 3.552, 2.203], [0.0, 3.552, 2.203], [0.0, 7.103, 2.826], [0.0, 1.776, 2.826], [1.538, 4.44, 2.826], [-1.538, 4.44, 2.826], [0.001, 7.104, 4.724], [0.002, 1.776, 4.722], [1.539, 4.44, 4.724], [-1.538, 4.438, 4.721], [1.538, 6.216, 5.356], [1.542, 0.885, 5.354], [3.081, 3.554, 5.353], [-0.0, 3.552, 5.353], [-0.002, 3.549, 7.242], [-1.536, 6.209, 7.245], [1.543, 6.219, 7.249], [3.084, 3.557, 7.245], [1.543, 2.664, 7.841], [3.073, 5.336, 7.875], [0.008, 5.322, 7.879], [-3.069, 5.327, 7.881], [1.585, 2.678, 9.72], [0.012, 5.313, 9.774], [3.068, 5.293, 9.786], [4.588, 2.685, 9.796], [1.555, 0.892, 10.353], [0.012, 3.52, 10.364], [3.07, 3.554, 10.379], [1.536, 6.22, 10.419], [0.114, 3.086, 12.28], [1.69, 1.198, 12.283], [1.272, 6.279, 12.412], [3.092, 3.65, 12.401], [-2.655, 5.344, 13.844], [1.044, 4.393, 14.032], [-1.413, 3.05, 14.112], [3.092, 3.394, 15.152], [-0.893, 5.036, 15.539], [1.008, 1.936, 15.513], [1.156, 6.441, 15.629], [-1.164, 2.75, 16.664], [1.164, 4.12, 16.762], [0.864, 1.928, 18.052], [1.407, 6.299, 18.107], [3.26, 3.167, 17.947], [-0.987, 5.004, 18.022], [1.135, 4.1, 19.353], [-1.165, 2.744, 19.334], [3.156, 3.271, 20.618], [-0.911, 4.951, 20.604], [0.94, 1.83, 20.668], [1.326, 6.411, 20.659], [-1.177, 2.785, 21.95], [1.107, 4.137, 21.965]]}}, {"contact_face": "(001)", "contact_strains_percent": [-0.3, -4.1], "area_angstrom2": 41.0, "formula": "C45As15Cu30Si50", "electron_barrier_eV": 1.35, "hole_barrier_eV": 1.78, "interface_energy_J_per_m2": 1.45, "rough_electron_barrier_at_the_opposite_face_eV": 1.37, "k_mesh": [6, 4, 1], "largest_force_eV_per_angstrom": 0.114, "relaxation_settled": true, "thickest_mixed_layer_angstrom": 0.0, "contact_atoms": 45, "contact_atoms_over_3.6_angstrom_from_the_semiconductors": 30, "structure_from_the_learned_potential": {"lattice_angstrom": [[4.614, 2.664, 0.0], [-6.152, 5.327, 0.0], [0.174, -1.707, 40.1]], "species": ["Cu", "Cu", "Cu", "Cu", "Cu", "Cu", "As", "As", "As", "Cu", "Cu", "Si", "Si", "Si", "Si", "Si", "C", "C", "C", "C", "C", "Si", "Si", "Si", "Si", "Si", "C", "C", "C", "C", "C", "Si", "Si", "Si", "Si", "Si", "C", "C", "C", "C", "C", "Si", "Si", "Si", "Si", "Si", "C", "C", "C", "C", "C", "Si", "Si", "Si", "Si", "Si", "C", "C", "C", "C", "C", "Si", "Si", "Si", "Si", "Si", "C", "C", "C", "C", "C", "Si", "Si", "Si", "Si", "Si", "C", "C", "C", "C", "C", "Si", "Si", "Si", "Si", "Si", "C", "C", "C", "C", "C", "Si", "Si", "Si", "Si", "Si", "C", "C", "C", "C", "C", "Si", "Si", "Si", "Si", "Si", "Cu", "Cu", "Cu", "Cu", "As", "Cu", "As", "As", "Cu", "Cu", "Cu", "Cu", "Cu", "As", "As", "As", "Cu", "Cu", "Cu", "Cu", "Cu", "Cu", "As", "As", "As", "Cu", "Cu", "Cu", "Cu", "Cu", "Cu", "As", "As", "As"], "cartesian_positions_angstrom": [[-3.778, 4.039, -14.56], [-1.479, 5.386, -14.564], [-0.234, 3.143, -14.423], [1.056, 0.914, -14.42], [3.39, 2.264, -14.39], [2.107, 4.492, -14.388], [1.542, 2.682, -12.812], [-1.004, 7.267, -12.718], [-1.904, 3.507, -12.709], [0.227, 5.084, -12.679], [-3.177, 5.668, -12.678], [1.523, 2.659, -10.403], [-1.499, 7.946, -10.394], [-1.561, 2.724, -10.393], [-3.07, 5.347, -10.39], [0.018, 5.325, -10.389], [3.088, 3.561, -9.881], [1.527, 0.899, -9.771], [0.002, 3.54, -9.768], [-1.525, 6.204, -9.732], [-3.081, 3.571, -9.731], [3.08, 3.557, -7.9], [-4.617, 6.217, -7.867], [-0.001, 3.55, -7.865], [-1.534, 6.214, -7.852], [-3.076, 3.559, -7.851], [1.544, 4.435, -7.268], [3.073, 1.786, -7.269], [-0.006, 1.774, -7.262], [-4.614, 4.446, -7.244], [-1.533, 4.439, -7.243], [-0.003, 1.776, -5.353], [-4.614, 4.444, -5.347], [-3.077, 7.11, -5.355], [1.541, 4.438, -5.355], [-1.536, 4.44, -5.346], [1.538, 0.893, -4.726], [-3.076, 3.551, -4.725], [-1.54, 6.218, -4.725], [3.076, 3.554, -4.724], [0.003, 3.552, -4.726], [1.538, 0.888, -2.832], [-3.076, 3.552, -2.832], [-1.538, 6.215, -2.832], [3.076, 3.552, -2.832], [0.0, 3.552, -2.832], [-3.076, 5.327, -2.209], [-1.538, 2.664, -2.209], [0.0, 5.327, -2.209], [0.0, 0.0, -2.209], [1.538, 2.664, -2.209], [-3.076, 5.327, -0.315], [-1.538, 2.664, -0.315], [0.0, 5.327, -0.315], [0.0, 0.0, -0.315], [1.538, 2.664, -0.315], [1.538, 0.888, 0.315], [-3.076, 3.552, 0.315], [-1.538, 6.215, 0.315], [3.076, 3.552, 0.315], [0.0, 3.552, 0.315], [1.538, 0.888, 2.203], [-3.076, 3.552, 2.203], [-1.538, 6.215, 2.203], [3.076, 3.552, 2.203], [0.0, 3.552, 2.203], [0.0, 1.776, 2.826], [-4.614, 4.44, 2.826], [-3.076, 7.103, 2.826], [1.538, 4.44, 2.826], [-1.538, 4.44, 2.826], [-0.002, 1.779, 4.719], [-4.611, 4.435, 4.72], [-3.073, 7.104, 4.721], [1.535, 4.438, 4.722], [-1.54, 4.437, 4.722], [1.537, 0.887, 5.34], [-3.076, 3.545, 5.361], [-1.534, 6.212, 5.354], [3.076, 3.556, 5.354], [-0.005, 3.553, 5.362], [1.535, 0.884, 7.218], [3.076, 3.558, 7.239], [-1.531, 6.209, 7.239], [-3.076, 3.539, 7.252], [-0.008, 3.554, 7.252], [-3.077, 5.322, 7.838], [1.536, 2.661, 7.838], [-6.154, 5.324, 7.851], [-1.539, 2.664, 7.913], [0.002, 5.322, 7.913], [-3.082, 5.326, 9.709], [1.538, 2.654, 9.71], [-1.544, 7.984, 9.738], [0.007, 5.323, 9.834], [-1.536, 2.666, 9.833], [-4.623, 6.206, 10.327], [-1.563, 6.216, 10.375], [3.067, 3.524, 10.378], [-3.078, 3.59, 10.446], [0.034, 3.524, 10.445], [-4.419, 6.322, 12.194], [-1.905, 6.215, 12.24], [2.892, 3.227, 12.244], [-3.031, 4.04, 12.315], [0.442, 3.333, 12.315], [-4.978, 4.527, 13.659], [-0.101, 1.404, 13.661], [0.989, 5.044, 13.85], [-1.28, 3.646, 13.859], [-4.391, 6.333, 15.344], [-2.271, 7.56, 15.333], [-0.948, 5.489, 15.459], [-1.86, 1.752, 15.461], [0.564, 3.16, 15.501], [-3.134, 4.216, 15.502], [-1.788, 1.921, 17.851], [-4.471, 6.283, 17.792], [-0.756, 5.458, 17.849], [-2.108, 7.646, 17.92], [-3.102, 4.101, 17.949], [0.477, 3.229, 17.949], [-0.043, 1.43, 19.677], [-2.618, 5.883, 19.642], [0.996, 4.992, 19.671], [2.263, 2.76, 19.644], [-4.92, 4.552, 19.677], [-1.315, 3.671, 19.672], [-1.832, 1.884, 21.36], [-4.402, 6.322, 21.386], [-0.809, 5.439, 21.36], [-2.11, 7.644, 21.504], [-3.108, 4.109, 21.483], [0.481, 3.221, 21.484], [-1.795, 1.854, 23.777], [-4.386, 6.33, 23.85], [-0.813, 5.489, 23.777], [-2.101, 7.65, 23.979], [-3.109, 4.124, 23.94], [0.494, 3.212, 23.941]]}, "structure_relaxed_in_r2scan": {"lattice_angstrom": [[4.614, 2.664, 0.0], [-6.152, 5.327, 0.0], [0.16, -1.713, 40.18]], "species": ["Cu", "Cu", "Cu", "Cu", "Cu", "Cu", "As", "As", "As", "Cu", "Cu", "Si", "Si", "Si", "Si", "Si", "C", "C", "C", "C", "C", "Si", "Si", "Si", "Si", "Si", "C", "C", "C", "C", "C", "Si", "Si", "Si", "Si", "Si", "C", "C", "C", "C", "C", "Si", "Si", "Si", "Si", "Si", "C", "C", "C", "C", "C", "Si", "Si", "Si", "Si", "Si", "C", "C", "C", "C", "C", "Si", "Si", "Si", "Si", "Si", "C", "C", "C", "C", "C", "Si", "Si", "Si", "Si", "Si", "C", "C", "C", "C", "C", "Si", "Si", "Si", "Si", "Si", "C", "C", "C", "C", "C", "Si", "Si", "Si", "Si", "Si", "C", "C", "C", "C", "C", "Si", "Si", "Si", "Si", "Si", "Cu", "Cu", "Cu", "Cu", "As", "Cu", "As", "As", "Cu", "Cu", "Cu", "Cu", "Cu", "As", "As", "As", "Cu", "Cu", "Cu", "Cu", "Cu", "Cu", "As", "As", "As", "Cu", "Cu", "Cu", "Cu", "Cu", "Cu", "As", "As", "As"], "cartesian_positions_angstrom": [[-3.769, 4.032, -14.64], [-1.476, 5.392, -14.625], [-0.224, 3.166, -14.426], [1.075, 0.903, -14.411], [3.395, 2.26, -14.413], [2.114, 4.485, -14.396], [1.55, 2.676, -12.808], [-1.035, 7.289, -12.706], [-1.897, 3.461, -12.707], [0.208, 5.128, -12.71], [-3.165, 5.608, -12.711], [1.511, 2.652, -10.398], [-1.505, 7.947, -10.381], [-1.563, 2.72, -10.382], [-3.071, 5.356, -10.41], [0.022, 5.323, -10.41], [3.077, 3.556, -9.861], [1.526, 0.897, -9.753], [-0.002, 3.542, -9.754], [-1.523, 6.203, -9.726], [-3.082, 3.576, -9.726], [3.078, 3.555, -7.9], [-4.619, 6.217, -7.867], [-0.004, 3.549, -7.868], [-1.532, 6.21, -7.862], [-3.08, 3.563, -7.863], [1.541, 4.438, -7.256], [3.074, 1.783, -7.256], [-0.008, 1.774, -7.245], [-4.615, 4.445, -7.232], [-1.535, 4.438, -7.232], [-0.005, 1.774, -5.353], [-4.614, 4.443, -5.348], [-3.077, 7.108, -5.357], [1.54, 4.438, -5.357], [-1.536, 4.44, -5.348], [1.538, 0.892, -4.719], [-3.076, 3.551, -4.719], [-1.54, 6.217, -4.718], [3.075, 3.552, -4.718], [0.002, 3.551, -4.719], [1.538, 0.888, -2.832], [-3.076, 3.552, -2.832], [-1.538, 6.215, -2.832], [3.076, 3.552, -2.832], [0.0, 3.552, -2.832], [-3.076, 5.327, -2.209], [-1.538, 2.664, -2.209], [0.0, 5.327, -2.209], [0.0, 0.0, -2.209], [1.538, 2.664, -2.209], [-3.076, 5.327, -0.315], [-1.538, 2.664, -0.315], [0.0, 5.327, -0.315], [0.0, 0.0, -0.315], [1.538, 2.664, -0.315], [1.538, 0.888, 0.315], [-3.076, 3.552, 0.315], [-1.538, 6.215, 0.315], [3.076, 3.552, 0.315], [0.0, 3.552, 0.315], [1.538, 0.888, 2.203], [-3.076, 3.552, 2.203], [-1.538, 6.215, 2.203], [3.076, 3.552, 2.203], [0.0, 3.552, 2.203], [0.0, 1.776, 2.826], [-4.614, 4.44, 2.826], [-3.076, 7.103, 2.826], [1.538, 4.44, 2.826], [-1.538, 4.44, 2.826], [-0.001, 1.778, 4.719], [-4.611, 4.435, 4.719], [-3.073, 7.104, 4.722], [1.535, 4.438, 4.723], [-1.54, 4.437, 4.722], [1.538, 0.886, 5.335], [-3.076, 3.545, 5.358], [-1.533, 6.212, 5.35], [3.077, 3.556, 5.35], [-0.005, 3.553, 5.358], [1.535, 0.884, 7.215], [3.079, 3.558, 7.24], [-1.529, 6.211, 7.239], [-3.075, 3.54, 7.253], [-0.007, 3.555, 7.253], [-3.076, 5.325, 7.825], [1.538, 2.66, 7.825], [-6.15, 5.325, 7.844], [-1.537, 2.665, 7.906], [0.003, 5.323, 7.905], [-3.078, 5.328, 9.696], [1.542, 2.654, 9.695], [-1.539, 7.985, 9.736], [0.009, 5.325, 9.835], [-1.532, 2.665, 9.835], [-4.617, 6.208, 10.316], [-1.562, 6.215, 10.367], [3.069, 3.523, 10.364], [-3.075, 3.596, 10.434], [0.046, 3.523, 10.436], [-4.425, 6.312, 12.19], [-1.926, 6.219, 12.233], [2.902, 3.214, 12.231], [-3.056, 4.032, 12.301], [0.451, 3.321, 12.299], [-5.0, 4.508, 13.655], [-0.123, 1.405, 13.65], [1.018, 5.032, 13.824], [-1.27, 3.682, 13.827], [-4.364, 6.32, 15.313], [-2.282, 7.56, 15.33], [-0.903, 5.493, 15.47], [-1.844, 1.794, 15.476], [0.586, 3.144, 15.494], [-3.114, 4.19, 15.506], [-1.815, 1.93, 17.872], [-4.488, 6.303, 17.773], [-0.758, 5.451, 17.87], [-2.102, 7.648, 17.897], [-3.126, 4.116, 17.957], [0.464, 3.245, 17.948], [-0.048, 1.432, 19.679], [-2.619, 5.9, 19.644], [0.993, 5.001, 19.685], [2.266, 2.767, 19.659], [-4.932, 4.559, 19.702], [-1.321, 3.678, 19.69], [-1.834, 1.904, 21.399], [-4.404, 6.326, 21.434], [-0.81, 5.432, 21.403], [-2.122, 7.644, 21.536], [-3.11, 4.125, 21.488], [0.485, 3.22, 21.488], [-1.786, 1.828, 23.814], [-4.406, 6.315, 23.922], [-0.842, 5.5, 23.814], [-2.102, 7.648, 24.04], [-3.134, 4.128, 23.974], [0.497, 3.19, 23.973]]}}], "notes_on_the_results": {"notes": ["the search could add or remove atoms at the chemical potentials given, as if from a reservoir, and the interface energy includes what that gained; had the two crystals been their only source, with pure elements left over, the same cells would give 1.60 J/m², or less if those elements reacted in turn"]}, "run_times": ["structure search with the learned potential PET-MAD, 2 runs (107 to 140 atoms): 490 to 756 s each on 16 vCPUs (AMD EPYC).", "r²SCAN relaxation in our DFT code, 2 runs (107 to 140 atoms): 101 to 164 s each on 16 vCPUs (Intel Xeon).", "r²SCAN single point in our DFT code (107 atoms): 479 s on 16 vCPUs (Intel Xeon).", "r²SCAN single point in our DFT code (140 atoms): 218 s on 16 vCPUs (Intel Xeon)."]}